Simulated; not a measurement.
{"formula": "C11H13BrN2O2", "space_group": "P2_1", "property": "refractive index and optical absorption", "method": {"name": "r²SCAN+rVV10 by independent particles, moved to HSE06's gap, without excitons, local fields, phonons or spin–orbit coupling", "program": "dft", "known_error": "In our tests on three crystals of molecules or rare-gas atoms the refractive index was 6 to 9% too high, partly because their relaxed cells are denser than the measured ones."}, "notes": ["Local fields, which are strong in a molecule or a molecular ion, would lower the index most along its bonds, and can halve the birefringence, though they hardly changed a carbonate's.", "The onsets rest on HSE06's gap, which is too narrow in such crystals, and leave out excitons, which lower a real edge and so take back much of that error, or reverse it. In our two tests, that gap lay 0.3 and 0.4 eV above the measured edge of absorption.", "Coordinates of k are in the reciprocal axes of the conventional cell.", "The remaining notes are on the crystal's structure and ground state.", "In a crystal of molecules, the gap in r²SCAN+rVV10 was typically 35 to 45% narrower than by G₀W₀ in our tests."], "structure": {"cell": {"a": 7.499, "b": 5.329, "c": 14.343, "beta": 101.89}, "sites": [["C", "2a", 0.0126, 0, 0.1593], ["C", "2a", 0.0123, 0.7167, 0.8996], ["C", "2a", 0.1392, 0.3563, 0.8319], ["C", "2a", 0.1835, 0.793, 0.9493], ["C", "2a", 0.2036, 0.98, 0.1993], ["C", "2a", 0.2853, 0.1801, 0.164], ["C", "2a", 0.293, 0.7741, 0.2629], ["C", "2a", 0.3092, 0.4321, 0.8808], ["C", "2a", 0.3617, 0.843, 0.3679], ["C", "2a", 0.3316, 0.6472, 0.9388], ["C", "2a", 0.5, 0.0534, 0.382], ["H", "2a", 0.1141, 0.7692, 0.4062], ["H", "2a", 0.1452, 0.0782, 0.3906], ["H", "2a", 0.1252, 0.1912, 0.7867], ["H", "2a", 0.1822, 0.4725, 0.0669], ["H", "2a", 0.2005, 0.961, 0.9928], ["H", "2a", 0.1984, 0.6173, 0.2609], ["H", "2a", 0.2563, 0.9323, 0.4875], ["H", "2a", 0.271, 0.6379, 0.6488], ["H", "2a", 0.4279, 0.6776, 0.4045], ["H", "2a", 0.4119, 0.7008, 0.2388], ["H", "2a", 0.4275, 0.231, 0.1757], ["H", "2a", 0.4284, 0.3247, 0.8736], ["H", "2a", 0.4672, 0.7012, 0.9756], ["O", "2a", 0.3639, 0.5005, 0.6595], ["O", "2a", 0.4846, 0.2441, 0.4266], ["N", "2a", 0.1562, 0.3216, 0.1049], ["N", "2a", 0.2107, 0.9116, 0.4153], ["Br", "2a", 0.0553, 0.9097, 0.622]], "relaxed_in": "r²SCAN+rVV10", "starting_structure": "a measured one from the Crystallography Open Database"}, "values": {"refractive_index_at_long_wavelengths": 1.77, "electronic_permittivity": 3.12, "refractive_index_at_589_nm": 1.81, "refractive_index_at_589_nm_by_polarisation": {"along c": 1.68, "along b": 1.8, "perpendicular to the bc plane": 1.95}, "birefringence_at_long_wavelengths": 0.233, "birefringence_at_589_nm": 0.271, "abbe_number": 22, "onset_of_direct_absorption_at_1_per_μm_eV": 4.18, "onset_above_band_gap_eV": 0.0, "onset_of_direct_absorption_at_10_per_μm_eV": 4.22, "direct_absorption_at_589_nm_per_μm": 0, "efficiency_of_an_ideal_solar_cell_0.5_μm_thick_by_direct_absorption_percent": 0.0}, "ground_state": {"method": "r²SCAN+rVV10", "program": "dft", "energy_above_hull_meV_per_atom": 155, "magnetic_order": "none"}, "notes_on_the_results": {"notes": ["Every transition is moved up by 0.71 eV, which makes the least direct gap 4.18 eV, as in HSE06. That is also its band gap.", "The transition across r²SCAN+rVV10's least direct gap, at a point near k = (0, 0.44, 0), is allowed: its Kane energy 2|p|²/m is 1.13 eV, as a mean over polarisations. That is summed over the 2 transitions within about 0.03 eV of the lowest. Another strong transition lies only 0.07 eV higher, and isn't counted.", "Some polarisation reaches 1 per μm at 4.18 eV, and at 4.57 eV all of them do, a spread of 0.38 eV. The first polarisation lies along b and the last at 34° from c, 90° apart.", "Up to 11 eV, the mean ε₂, smoothed by 0.1 eV, has peaks of 3.5 at 5.4 eV, 2.2 at 7.9 eV and 2.4 at 10.3 eV."]}, "run_times": {"this_property": ["HSE06 single point with band energies (58 atoms, 12 k-points, bands at 8 k-points): 55 s on 16 vCPUs (AMD EPYC).", "r²SCAN+rVV10 single point with independent-particle optics (58 atoms, 36 k-points, 18-point k-mesh for the optics, 224 bands, k·p interpolation between the k-points): 39 s on 16 vCPUs (AMD EPYC).", "r²SCAN+rVV10 single point with independent-particle optics (58 atoms, 36 k-points, 1 k-point for the optics, 81 empty bands): 35 s on 16 vCPUs (AMD EPYC).", "Together these used 34 vCPU-minutes."]}}